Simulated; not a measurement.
{"material": "amorphous As₅Se₉₅", "family": "selector and phase-change alloys", "design": {"base": "Se", "second": "As", "second_percent": 5, "third": null, "third_percent": 0, "fourth": null, "fourth_percent": 0}, "nominal_atomic_percent": {"As": 5.0, "Se": 95.0}, "method": "One cell of this glass, which learned potentials quenched from the melt and DFT then relaxed. One cell's values scatter about the glass's. The melts were cooled under a load, which was chosen to bring six trial glasses near their measured densities. So fast a quench leaves more disorder than a real glass has, and the composition may really crystallise or unmix. VASP then calculated the cells in r²SCAN+rVV10 at one k-point, without spin. A cell counts as relaxed if no force is over 0.15 eV/Å. A learned potential proposes how the ions follow a strain or a field, and directions in which it slides are pinned. That can leave one cell's modulus a fifth too high. The moduli are Voigt's averages, an upper bound. Neighbours are counted within 0.4 Å of the sum of their covalent radii but not across four-membered rings, and their means are over the atoms. The mean bond length averages each kind of bond's median. The formation energy is from the elements' crystals and molecules, whose runs had their own cutoff and k-meshes, with no correction. The electrons' responses are plain r²SCAN's. The spectrum is of independent electrons on a finer mesh, with the empty bands raised by HSE06's shift. Tauc's line is fitted where α is 100,000 to 400,000 per cm. The index is at 1550 nm, from that spectrum alone. The index leaves out the defects' absorption, below the Tauc gap or under 0.25 eV in r²SCAN. A nearly gapless cell's index can be a fifth from the others'.", "check_against_measurements": {"summary": "Against measurements on chalcogenide films and glasses, this method's mean error, and its root-mean-square error in a change, were: density 3% low and 4% (32 cases, and 1 with no value); Young's modulus 14% low and 20% (32 cases); index 7% high and 11% (18 cases); dielectric constant κ 4% high and 24% (8 cases, and 2 with no value); Tauc gap 22% low and 29% (27 cases). Over amorphous materials of all sorts, they were 1% high and 2% for 50 bond lengths, and 1% high and 13% for 53 coordination numbers. Between like materials the Tauc gap did no better than predicting no change. There were too few cases to judge dielectric constant κ. No formation energy or thermal conductivity was compared.", "properties": {"density": {"bar": "met", "least_change_taken_as_resolved": "10%"}, "Young's modulus": {"bar": "missed, with an error in a change of 20%, against a bar of 13% and 44% for predicting no change", "least_change_taken_as_resolved": "22%"}, "refractive index": {"bar": "missed, with an error in a change of 11%, against a bar of 3.5% and 22% for predicting no change", "least_change_taken_as_resolved": "13%"}, "mean bond length": {"bar": "missed, with an error in a change of 2.7% among films, against a bar of 2% and 22% for predicting no change", "least_change_taken_as_resolved": "4%"}, "mean coordination number": {"bar": "missed, with an error in a change of 13% (15% among films), against a bar of 10% and 69% for predicting no change", "least_change_taken_as_resolved": "17%"}}, "failed": {"Tauc gap, between like materials": "an error in a change of 29%, against a bar of 9% and 24% for predicting no change"}}, "atoms_in_the_cell": {"As": 6, "Se": 95}, "density_g_per_cm3": 4.143, "youngs_modulus_gpa": 10.828, "mean_coordination": 2.04, "mean_bond_length_angstrom": 2.367, "formation_energy_ev_per_atom": 0.071, "static_dielectric_constant": 8.262, "refractive_index": 2.605, "tauc_gap_ev": 1.671, "bulk_modulus_gpa": 8.557, "shear_modulus_gpa": 4.2, "electronic_dielectric_constant": 6.665, "hse06_gap_between_levels_at_gamma_ev": 1.786, "failures": [], "structure_from_the_learned_potential": {"cubic_cell_side_angstrom": 14.63, "positions_angstrom": {"As": [[1.453, 6.682, 4.251], [12.469, 10.932, 13.854], [13.304, 10.223, 4.308], [0.335, 7.38, 11.406], [5.092, 14.554, 11.024], [0.369, 4.457, 14.445]], "Se": [[8.852, 10.574, 3.594], [14.138, 13.613, 11.95], [2.009, 8.862, 8.006], [8.465, 5.901, 10.618], [7.831, 3.707, 9.928], [2.317, 8.111, 2.499], [13.007, 12.183, 1.252], [5.554, 11.796, 2.488], [13.897, 4.277, 2.013], [13.79, 8.603, 6.023], [8.908, 4.149, 6.95], [7.025, 2.881, 11.995], [13.659, 7.364, 13.425], [6.208, 14.444, 4.916], [9.482, 10.986, 7.851], [8.697, 4.913, 14.147], [0.394, 10.959, 1.407], [6.216, 7.494, 1.631], [10.173, 10.486, 14.411], [0.827, 10.747, 8.663], [3.326, 14.21, 4.565], [8.631, 13.744, 4.777], [6.858, 9.324, 10.652], [9.042, 6.792, 4.113], [2.761, 4.796, 3.618], [4.771, 12.387, 9.942], [5.631, 13.384, 6.912], [4.666, 5.514, 12.69], [0.861, 12.302, 6.806], [4.076, 14.323, 13.185], [10.146, 8.747, 3.198], [1.022, 6.747, 14.52], [7.001, 3.931, 2.271], [1.604, 10.958, 12.478], [7.72, 0.825, 8.594], [4.601, 4.951, 9.051], [1.735, 0.867, 11.894], [11.869, 1.65, 8.036], [12.876, 2.31, 11.867], [8.516, 14.183, 11.787], [3.674, 6.366, 10.787], [13.253, 7.719, 9.762], [5.514, 9.607, 7.015], [3.056, 0.696, 9.993], [12.919, 2.523, 6.13], [8.859, 1.648, 12.793], [5.359, 5.316, 1.324], [11.874, 12.669, 12.32], [9.84, 0.905, 3.865], [2.781, 14.362, 2.354], [0.948, 1.246, 2.308], [1.315, 4.568, 6.99], [9.563, 14.365, 9.707], [2.524, 3.542, 0.461], [12.094, 6.978, 5.985], [1.805, 12.086, 14.562], [11.72, 11.337, 7.502], [10.107, 8.544, 13.072], [0.57, 5.051, 10.864], [11.886, 11.948, 5.221], [14.091, 13.679, 9.616], [3.873, 9.245, 3.818], [10.661, 7.412, 7.794], [10.509, 14.34, 0.315], [1.77, 3.235, 5.082], [10.018, 5.248, 12.205], [4.167, 9.074, 8.898], [10.311, 6.222, 0.708], [8.777, 1.828, 6.761], [10.493, 5.417, 2.859], [6.764, 4.823, 6.049], [3.314, 5.774, 7.314], [4.878, 10.508, 13.503], [9.252, 1.215, 1.634], [6.226, 3.284, 4.4], [10.139, 9.392, 10.887], [13.947, 6.301, 3.159], [13.929, 1.359, 9.211], [13.933, 0.093, 3.564], [3.509, 3.422, 12.979], [6.66, 9.17, 13.039], [8.951, 8.766, 7.022], [14.365, 0.68, 5.746], [6.332, 13.859, 1.601], [12.896, 4.358, 10.803], [12.432, 9.815, 10.501], [5.733, 7.796, 3.903], [12.133, 2.879, 14.119], [7.011, 11.58, 10.114], [2.981, 9.127, 12.949], [12.611, 0.786, 0.351], [0.904, 11.085, 4.851], [6.282, 13.467, 13.954], [7.276, 10.477, 1.734], [4.447, 11.469, 6.1]]}}, "structure_relaxed_by_dft": {"cubic_cell_side_angstrom": 14.717, "positions_angstrom": {"As": [[1.216, 6.784, 4.623], [12.648, 11.108, 13.77], [13.443, 10.061, 4.466], [14.498, 7.605, 11.647], [5.327, 0.311, 11.333], [0.296, 4.503, 0.217]], "Se": [[8.719, 10.052, 3.376], [14.421, 13.942, 12.427], [1.828, 8.756, 8.38], [7.588, 5.759, 10.133], [7.182, 3.436, 9.777], [1.98, 8.008, 2.662], [13.083, 12.269, 1.149], [5.911, 11.383, 2.113], [14.123, 4.089, 2.501], [13.529, 8.702, 6.461], [9.803, 4.054, 7.363], [6.816, 2.795, 12.012], [12.984, 7.222, 13.491], [5.807, 0.27, 4.959], [8.812, 10.86, 6.891], [8.289, 5.379, 13.601], [0.304, 10.994, 1.59], [6.221, 6.993, 1.924], [10.316, 10.646, 14.189], [0.845, 10.668, 9.209], [4.114, 13.864, 3.778], [7.853, 13.878, 4.382], [6.952, 9.34, 10.142], [9.728, 6.473, 3.615], [2.72, 5.046, 3.986], [4.891, 12.509, 10.062], [5.159, 13.42, 7.871], [4.594, 5.862, 12.809], [0.222, 12.143, 7.314], [4.701, 14.256, 13.462], [10.566, 8.714, 3.202], [0.172, 6.886, 0.126], [7.493, 3.665, 3.124], [1.781, 11.022, 12.967], [8.433, 0.417, 8.126], [4.182, 5.218, 9.528], [2.234, 0.91, 13.066], [12.734, 1.164, 8.084], [12.969, 2.553, 11.865], [8.77, 14.352, 11.674], [3.277, 6.811, 11.119], [13.023, 7.94, 9.788], [5.185, 9.859, 6.95], [3.229, 1.373, 11.016], [13.632, 1.994, 6.115], [8.864, 1.802, 12.639], [5.753, 4.663, 1.933], [12.174, 13.048, 12.411], [9.346, 0.771, 3.58], [3.613, 0.323, 1.804], [1.663, 1.582, 2.355], [1.277, 4.561, 7.228], [10.029, 14.386, 9.697], [2.641, 4.414, 0.835], [11.948, 6.981, 6.361], [1.955, 12.094, 0.341], [11.067, 11.378, 7.031], [10.141, 8.955, 12.552], [0.323, 5.384, 10.863], [11.897, 11.882, 4.898], [0.416, 13.819, 10.202], [3.719, 9.251, 3.6], [10.256, 7.58, 7.893], [10.648, 0.005, 0.148], [1.984, 3.27, 5.378], [9.455, 5.609, 11.491], [4.159, 9.079, 8.936], [9.435, 6.944, 0.16], [9.621, 1.871, 6.69], [10.695, 5.627, 1.682], [7.658, 5.091, 6.647], [3.219, 5.886, 7.546], [5.124, 9.955, 13.454], [8.957, 1.199, 1.298], [6.643, 3.505, 5.354], [10.187, 10.051, 10.489], [13.789, 6.081, 3.614], [0.015, 1.268, 9.4], [0.065, 0.024, 3.143], [3.43, 3.875, 13.392], [6.614, 8.574, 12.426], [8.57, 8.472, 6.551], [0.301, 0.148, 5.452], [7.08, 13.333, 1.355], [12.903, 4.392, 10.478], [12.559, 10.219, 10.147], [5.477, 7.75, 4.022], [11.847, 3.339, 13.869], [7.081, 11.651, 10.442], [2.894, 9.017, 13.439], [12.445, 1.513, 0.453], [0.807, 11.064, 5.369], [6.885, 13.036, 13.769], [7.425, 9.788, 1.349], [3.984, 11.84, 6.605]]}}, "run_times": ["melt and quench on a learned NEP in LAMMPS, and an anneal on PET-MAD-S 1.6, 6 runs (97 to 101 atoms): 695 to 1,061 s each on 4 vCPUs (AMD EPYC, Intel Xeon).", "r²SCAN+rVV10 relaxation in VASP, 6 runs (97 to 101 atoms): 593 to 2,149 s each on 16 vCPUs (AMD EPYC, Intel Xeon).", "r²SCAN response to a field in VASP, with no result: 86 s on 16 vCPUs (AMD EPYC).", "r²SCAN+rVV10 elastic constants in VASP, 6 runs (97 to 101 atoms): 601 to 984 s each on 16 vCPUs (AMD EPYC, Intel Xeon).", "HSE06 levels in VASP, 4 runs (97 to 101 atoms): 162 to 250 s each on 16 vCPUs (AMD EPYC).", "r²SCAN optical spectrum in VASP, 4 runs (97 to 101 atoms): 402 to 735 s each on 16 vCPUs (AMD EPYC, Intel Xeon).", "r²SCAN response to a field in VASP, 3 runs (97 to 101 atoms): 1,204 to 2,682 s each on 16 vCPUs (AMD EPYC, Intel Xeon).", "r²SCAN+rVV10 force constants in VASP, with no result: 248 s on 16 vCPUs (AMD EPYC).", "r²SCAN+rVV10 force constants in VASP, 2 runs (97 to 101 atoms): 456 to 693 s each on 16 vCPUs (AMD EPYC)."]}